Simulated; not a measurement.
{"formula": "Sc2Fe3Si4", "space_group": "P2_1/c", "property": "electric field gradients and quadrupole couplings", "method": {"name": "r²SCAN", "program": "dft", "known_error": "In our tests on 74 crystals, none a known magnet or with a U, 83 quadrupole couplings lay typically 10% from the measured ones, but small ones can be far off, and in four salts with nearly degenerate d orbitals Fe's Mössbauer splittings were mostly 1.6 to 3 times too large."}, "notes": ["The gradients are for atoms at rest. Vzz is the tensor's principal value of largest size. A coupling is the size of eQVzz/h, for the isotope's tabulated quadrupole moment Q (Stone, IAEA, INDC(NDS)-0833, 2021). A site's number counts its element's sites in the structure's order.", "The remaining notes are on the crystal's structure and ground state.", "r²SCAN puts the magnetic metals Cr, Fe and Co too low in energy beside many of their compounds, so one that has been made can seem unstable, most of all where that element is among its competing phases.", "r²SCAN can give a metal moments that are too large, or that the real one lacks, and can choose the wrong order."], "caution": "Some of these results are doubtful; see the notes after them.", "values": {"sites": {"Sc": {"Vzz_1e21_V_per_m2": -2.25, "asymmetry": 0.82, "isotope": "45Sc", "quadrupole_coupling_size_MHz": 12.0, "highest_NQR_line_MHz": 2.38}, "Fe1": {"Vzz_1e21_V_per_m2": -4.61, "asymmetry": 0.37}, "Fe2": {"Vzz_1e21_V_per_m2": 3.73, "asymmetry": 0.82}, "Si1": {"Vzz_1e21_V_per_m2": 2.68, "asymmetry": 0.58}, "Si2": {"Vzz_1e21_V_per_m2": 2.52, "asymmetry": 0.81}}}, "structure": {"cell": {"a": 6.26, "b": 6.453, "c": 6.427, "beta": 109.39}, "sites": [["Sc", "4e", 0.3105, 0.1787, 0.4453], ["Fe", "2a", 0, 0, 0], ["Fe", "4e", 0.2628, 0.6223, 0.2385], ["Si", "4e", 0.0297, 0.6499, 0.8719], ["Si", "4e", 0.3884, 0.5646, 0.6258]], "relaxed_in": "r²SCAN", "starting_structure": "a calculated one from the Alexandria database"}, "ground_state": {"method": "r²SCAN", "program": "dft", "energy_above_hull_meV_per_atom": 104, "magnetic_order": "antiferromagnetic"}, "notes_on_the_results": {"notes": ["At Fe1, Fe2, Si1 and Si2, a coarser mesh of k-points may change the gradient by up to a quarter, or by 0.04 × 10²¹ V/m² where it is small.", "The gradients are those of the magnetic state, whose order, uneven filling of the orbitals or slight distortion can give a site a gradient or an asymmetry that the structure's symmetry forbids. Where it makes a site's atoms differ, the largest is given. Vzz runs from −2.25 to +1.70 at Sc, from −4.61 to −3.34 at Fe1, from +2.81 to +3.73 at Fe2, from −2.22 to +2.68 at Si1 and from −2.27 to +2.52 at Si2. An NQR line leaves out the hyperfine field of that order, which would split it.", "Where the asymmetry is near 1, Vzz's sign and axis say little.", "The remaining notes are on the crystal's structure and ground state.", "In its magnetic order, a distortion strains the crystal by up to 1.7% and shifts atoms by up to 0.08 Å, which is averaged out in the structure that is given."]}, "run_times": {"this_property": ["r²SCAN single point with electric field gradients, 2 runs (36 atoms, spin-polarised): 3.4 min (120 k-points) and 5.1 min (240 k-points) on 16 vCPUs (Intel Xeon)."]}}